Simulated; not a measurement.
{"formula": "Pr3Mn4Sn4", "space_group": "Immm", "property": "plasma frequency and Fermi velocity", "method": {"name": "r²SCAN", "program": "Our DFT code and BoltzTraP2 26.3.1", "known_error": "In our tests on 28 metals, its plasma frequencies missed the measured ones by 13% in the median and were mostly too high, most of all in the magnets Fe and FeSn, at 1.7 and 2.6 times the measured."}, "notes": ["BoltzTraP2 interpolated the bands from 159 irreducible k-points. The sums over the Fermi surface are at 300 K, without spin–orbit coupling. The plasma frequency is Drude's, unscreened. All electrons are taken to have one mean free path λ, which isn't calculated. Correlations that make electrons heavier are left out.", "These are the figures of the magnetic order that is given, and can change much with that order.", "The remaining notes are on the crystal's structure and ground state.", "Pr is calculated as trivalent, with its 4f electrons held in the core, so their moment and levels are left out. Its PAW file is pslibrary's, regenerated with an added f projector that was set by agreement with VASP.", "The ground state's values with spin–orbit coupling are our DFT code's without it, plus the changes that VASP finds in r²SCAN, since our DFT code can't add it with our PAW files that hold 4f electrons in the core.", "r²SCAN can give a metal moments that are too large, or that the real one lacks, and can choose the wrong order.", "r²SCAN's large moments on Mn made several metals' volumes over 5% too large in our tests."], "values": {"plasma_frequency_eV": 1.73, "rms_fermi_velocity_1e5_m_per_s": 2.27, "resistivity_times_mean_free_path_1e-16_ohm_m2": 40.7, "lowest_plasma_frequency_eV": 1.62, "highest_plasma_frequency_eV": 1.82, "resistivity_times_mean_free_path_along_best_axis_1e-16_ohm_m2": 37.2, "resistivity_times_mean_free_path_along_worst_axis_1e-16_ohm_m2": 43.3}, "structure": {"cell": {"a": 4.642, "b": 7.534, "c": 15.182}, "sites": [["Pr", "2a", 0, 0, 0], ["Pr", "4j", 0.5, 0, 0.3742], ["Mn", "8l", 0, 0.3137, 0.3266], ["Sn", "4h", 0, 0.196, 0.5], ["Sn", "4i", 0, 0, 0.2177]], "relaxed_in": "r²SCAN", "starting_structure": "a calculated one from the Materials Project"}, "ground_state": {"method": "r²SCAN", "program": "our DFT code", "energy_above_hull_meV_per_atom": 0, "magnetic_order_without_4f_moments": "antiferromagnetic"}, "notes_on_the_results": {"notes": ["The plasma frequency is 1.82 eV along b, 1.74 along c and 1.62 along a, with a root mean square of 1.73. On their own k-mesh, these sums have 0.54 states per eV and atom at the Fermi level.", "The resistivity times λ is 37.2 × 10⁻¹⁶ Ω m² along b, 42.0 along a and 43.3 along c, with a harmonic mean of 40.7."]}, "run_times": {"this_property": ["Our DFT code, r²SCAN single point with band energies, 3 runs (11 atoms, 432 k-points, spin-polarised): from 40 s (bands at 60 k-points) to 86 s (bands at 320 k-points) on 16 vCPUs (AMD EPYC), summing to 3.1 min.", "BoltzTraP2, band interpolation and Boltzmann transport, 2 runs (11 atoms): 3 s (10 bands, 60 irreducible k-points) and 4 s (12 bands, 159 irreducible k-points) on 4 vCPUs (AMD EPYC).", "Together these used 51 vCPU-minutes."]}}